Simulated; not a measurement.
{"material": "amorphous SiO₂/largely crystalline HfO₂ with an oxide layer of 50% Gd and 50% P", "family": "dipole layers between amorphous silica and largely crystalline hafnia", "design": {"dopant": "P", "codopant": "Gd", "share": 50}, "added_cations_1e14_per_cm2": {"Gd": 3.63, "P": 3.63}, "method": "Learned potentials made this structure. NEP89 quenched the two films, and PET-MAD relaxed them, and then, with every mass set to 25 u, melted the middle of the stack at 5000 K, held it at 3200 K for 4.5 ps, cooled it to 1400 K in 9 ps and then to 100 K, and relaxed it. r²SCAN in VASP at 420 eV (PAW, Γ point, dipole correction) then relaxed it for up to 12 steps, towards 0.12 eV/Å. Atoms tagged 0 stayed where the potentials put them, and those tagged 2 moved as one body. A threshold shift is the vacuum step of a blank, which is the same stack with a layer of HfO₂, less this stack's. The learned potential is poor for open 4f shells, so it melted Y in place of Gd, and only the DFT relaxation tells the two apart. There Gd is trivalent, with its 4f electrons held in the core, so their levels are left out of the gap. In trials with P alone, no chain of bonds joined the silica to the hafnia in 3 of 16 cells. The shift of such a cell is that of two separate faces with the oxide between them, and not of a bonded gate stack. Our DFT code has no PAW file of Eu, Gd or Yb with 4f in the core, so VASP calculated these cells. The undoped ones are our DFT code's.", "check_against_measurements": "This method missed its check: for six elements, differences between mean shifts were 0.32 V off, where 0.25 was allowed and predicting no change gives 0.44. That supports a large change's direction, and not its size. The other quantities are unchecked. Measured with Gd alone, in other stacks: about −0.35 V from a cap of unknown dose, though +0.11 V without the gate's silicon overlayer (Caraveo-Frescas et al., Applied Physics Letters, 2012). No measured shift was compared for P.", "limits": "There is no silicon channel, gate metal or fixed charge, and the layer was put at the interface by hand. The potentials have no explicit long-range electrostatics. PET-MAD's energies favour large dipoles more than r²SCAN's do, so it probably exaggerates differences between layers. The slab's free faces can set its gap. The melt's height is fixed by an assumed volume for each oxide, which the added thickness mostly repeats.", "note": "This is one small glass. Its step scatters from glass to glass by 0.6 to 1.2 V, depending on the layer, so only the mean of many is a prediction. A state's shares are of its weight inside VASP's PAW spheres, and another division would give other shares.", "zero_of_the_shifts": "The blank only adds HfO₂ to HfO₂, which should shift nothing, yet its vacuum step lies 0.26 ± 0.05 V from that of the stack with no layer, for an unknown cause. So the zero of these shifts is unsure by about that much, and those from the blank were mostly more negative than the measured ones.", "threshold_shift_of_all_cells_V": {"mean": -0.364, "standard_error": 0.089, "cells": 127, "mean_from_the_stack_with_no_layer": -0.092}, "r2SCAN": {"vacuum_step_hafnia_less_silica_eV": -0.24, "slab_gap_eV": 4.229, "highest_filled_state_shares": {"O": 0.94, "Si": 0.0, "Hf": 0.06, "Gd": 0.0, "P": 0.0}, "lowest_empty_state_shares": {"O": 0.27, "Si": 0.07, "Hf": 0.42, "Gd": 0.23, "P": 0.01}, "threshold_shift_V": -1.45, "largest_force_left_eV_per_angstrom": 0.344, "dopants": {"Gd": {"effective_coordination_number": 5.16, "oxygen_bond_angstrom": 2.29, "share_of_its_oxygens_on_Si": 0.35, "share_of_its_oxygens_on_Hf": 0.45}, "P": {"effective_coordination_number": 3.96, "oxygen_bond_angstrom": 1.535, "share_of_its_oxygens_on_Si": 0.06, "share_of_its_oxygens_on_Hf": 0.62}}, "Si_O_Si_bridges": 45, "oxygens_on_one_Si": 6, "O_O_bonds": 0}, "structure_from_the_learned_potentials": {"cell_angstrom": [10.5, 10.5, 30.0], "elements": "O O O O O O O O O Si O O Si Si O Si Si Si O O O O O O O Si O O O O O Si O O O O O O O O O O Si Si Si O Si O O O Si O O O Si Si O O Si Si Si O Si O Si Si O O Si O Si Si O Hf O O O O O O O Hf Hf O O O Hf Hf O Hf O O O Hf Hf O Hf O O O Hf O O O O O O Hf O O O O Hf O O Hf O Hf Hf O O O O Hf O Hf O O O O O Hf O Hf Hf O Hf Hf O Hf O Hf O O O O O Gd O O Gd O O Gd O O O P O P O P O O P O O Gd", "tags": "100100010010101110101101110110001101111000110010000000101110111110110000222121121221112121122211111112121211212221111122122112111222221221222122111111111111111111111111", "positions_angstrom": [[1.522, 2.339, 10.503], [7.977, 2.748, 6.985], [0.426, 9.484, 7.567], [2.618, 9.514, 12.869], [2.584, 2.646, 5.858], [4.185, 0.449, 6.319], [9.515, 9.741, 5.381], [1.714, 5.664, 10.079], [2.039, 4.202, 7.884], [7.746, 1.691, 8.181], [10.49, 9.876, 12.496], [6.371, 1.012, 7.724], [2.555, 1.47, 9.582], [0.568, 9.525, 5.941], [9.123, 5.861, 14.702], [5.424, 5.482, 9.694], [1.471, 6.563, 11.425], [9.56, 9.828, 8.355], [5.878, 7.105, 9.83], [1.297, 8.131, 5.444], [8.641, 6.271, 10.112], [4.005, 2.218, 9.754], [8.597, 4.931, 5.744], [8.519, 8.279, 11.871], [7.475, 1.957, 9.755], [1.811, 2.689, 12.093], [0.085, 3.268, 6.356], [7.819, 5.82, 12.474], [6.44, 5.523, 14.709], [8.351, 9.051, 7.6], [9.152, 0.88, 8.185], [5.559, 10.349, 6.977], [3.443, 2.943, 12.226], [10.404, 6.44, 11.993], [2.138, 6.81, 7.619], [2.497, 0.034, 10.345], [9.682, 9.562, 9.946], [6.461, 9.918, 10.308], [0.889, 3.82, 12.663], [9.245, 4.48, 8.328], [2.243, 1.184, 8.01], [7.773, 6.522, 7.695], [8.831, 6.712, 11.632], [2.771, 9.21, 11.194], [9.147, 3.828, 6.819], [1.614, 5.299, 5.561], [4.644, 2.88, 11.126], [8.038, 7.598, 5.358], [1.598, 0.23, 5.608], [6.657, 4.666, 8.954], [1.607, 3.85, 6.366], [4.051, 5.562, 8.877], [10.165, 6.702, 6.724], [6.602, 9.758, 5.837], [6.928, 0.898, 10.87], [1.216, 6.734, 6.284], [1.552, 1.402, 13.081], [6.324, 8.756, 14.448], [5.476, 8.733, 9.727], [2.69, 1.112, 6.44], [7.803, 5.154, 13.96], [1.678, 8.089, 10.868], [9.216, 9.686, 11.502], [4.249, 8.732, 10.81], [1.255, 10.373, 13.341], [8.066, 5.465, 8.875], [5.146, 4.433, 10.94], [8.212, 0.446, 11.787], [8.619, 6.443, 6.322], [5.19, 9.317, 8.209], [2.451, 5.576, 8.632], [8.099, 9.102, 5.988], [5.538, 3.875, 22.825], [4.068, 7.376, 24.212], [2.772, 2.129, 24.587], [6.692, 5.842, 21.027], [5.215, 9.125, 24.638], [8.01, 2.43, 17.613], [5.95, 2.611, 15.748], [8.068, 3.877, 22.635], [1.609, 5.599, 20.999], [6.654, 5.625, 23.116], [1.404, 2.128, 23.112], [7.055, 0.237, 18.92], [0.655, 6.624, 16.292], [1.439, 8.85, 20.817], [1.405, 9.127, 23.11], [2.513, 6.194, 17.096], [10.466, 2.125, 24.639], [6.196, 2.159, 19.093], [9.319, 9.115, 20.278], [2.773, 9.13, 24.585], [2.772, 5.631, 24.586], [4.068, 0.375, 24.215], [8.2, 7.128, 20.517], [4.71, 3.444, 19.625], [2.764, 4.086, 20.328], [9.228, 1.941, 20.529], [10.39, 3.043, 15.872], [4.956, 1.293, 17.676], [9.226, 6.662, 16.621], [2.818, 7.377, 22.628], [2.089, 4.306, 18.338], [5.213, 5.625, 24.637], [6.845, 9.023, 20.903], [8.022, 5.628, 24.591], [1.32, 2.779, 20.814], [8.197, 0.292, 20.613], [0.288, 3.878, 22.826], [6.782, 7.148, 18.868], [0.289, 7.378, 22.824], [10.466, 9.127, 24.638], [9.319, 7.377, 24.218], [0.933, 10.126, 14.944], [2.254, 4.653, 15.665], [5.63, 5.406, 19.328], [1.951, 7.291, 18.737], [0.339, 8.534, 19.114], [4.067, 3.875, 24.216], [8.068, 0.377, 22.633], [4.245, 8.667, 19.68], [8.024, 2.129, 24.592], [8.07, 7.376, 22.633], [1.603, 3.068, 16.769], [4.039, 5.8, 20.39], [6.655, 2.127, 23.117], [6.607, 1.764, 20.946], [9.498, 7.146, 18.617], [9.366, 5.614, 20.85], [2.818, 0.377, 22.629], [5.54, 0.377, 22.825], [9.321, 0.376, 24.216], [0.289, 0.377, 22.821], [1.403, 5.629, 23.112], [2.916, 7.488, 20.55], [5.215, 2.126, 24.642], [6.656, 9.127, 23.115], [9.968, 3.73, 20.829], [5.542, 7.376, 22.824], [9.318, 3.876, 24.219], [8.024, 9.129, 24.59], [5.991, 8.987, 18.958], [2.815, 3.877, 22.631], [10.465, 5.627, 24.64], [8.203, 8.254, 16.103], [9.817, 3.879, 18.719], [5.958, 9.089, 16.833], [4.197, 8.818, 14.957], [0.291, 9.55, 17.348], [1.676, 1.021, 16.944], [8.346, 2.18, 15.375], [3.587, 2.687, 16.105], [2.276, 6.295, 12.771], [0.769, 5.337, 14.102], [7.282, 4.024, 19.166], [7.665, 0.1, 15.569], [2.625, 9.203, 16.522], [8.435, 3.823, 18.109], [8.241, 4.904, 17.057], [1.426, 10.106, 16.46], [5.777, 1.782, 11.621], [7.058, 9.214, 15.701], [8.062, 3.577, 13.878], [4.551, 5.46, 17.582], [4.778, 1.686, 16.187], [4.514, 0.506, 15.288], [3.654, 6.851, 15.599], [4.697, 4.72, 15.492]]}, "structure_after_r2SCAN": {"cell_angstrom": [10.5, 10.5, 30.0], "elements": "O O O O O O O O O Si O O Si Si O Si Si Si O O O O O O O Si O O O O O Si O O O O O O O O O O Si Si Si O Si O O O Si O O O Si Si O O Si Si Si O Si O Si Si O O Si O Si Si O Hf O O O O O O O Hf Hf O O O Hf Hf O Hf O O O Hf Hf O Hf O O O Hf O O O O O O Hf O O O O Hf O O Hf O Hf Hf O O O O Hf O Hf O O O O O Hf O Hf Hf O Hf Hf O Hf O Hf O O O O O Gd O O Gd O O Gd O O O P O P O P O O P O O Gd", "tags": "100100010010101110101101110110001101111000110010000000101110111110110000222121121221112121122211111112121211212221111122122112111222221221222122111111111111111111111111", "positions_angstrom": [[1.531, 2.334, 10.477], [7.977, 2.748, 6.985], [0.426, 9.484, 7.567], [2.522, 9.438, 12.642], [2.584, 2.646, 5.858], [4.185, 0.449, 6.319], [9.515, 9.741, 5.381], [1.683, 5.671, 10.043], [2.039, 4.202, 7.884], [7.746, 1.691, 8.181], [10.408, 9.867, 12.457], [6.371, 1.012, 7.724], [2.591, 1.534, 9.546], [0.568, 9.525, 5.941], [9.132, 5.348, 14.379], [5.426, 5.489, 9.697], [1.423, 6.728, 11.248], [9.56, 9.828, 8.355], [5.917, 7.092, 9.812], [1.297, 8.131, 5.444], [8.692, 6.359, 10.021], [4.008, 2.342, 9.703], [8.597, 4.931, 5.744], [8.446, 8.215, 11.9], [7.473, 1.917, 9.765], [1.803, 2.671, 12.069], [0.085, 3.268, 6.356], [7.83, 5.594, 12.242], [6.402, 4.974, 14.361], [8.351, 9.051, 7.6], [9.152, 0.88, 8.185], [5.559, 10.349, 6.977], [3.45, 2.956, 12.237], [10.414, 6.511, 11.899], [2.138, 6.81, 7.619], [2.668, 0.096, 10.259], [9.574, 9.55, 9.948], [6.394, 9.907, 10.336], [0.969, 3.882, 12.574], [9.245, 4.48, 8.328], [2.243, 1.184, 8.01], [7.773, 6.522, 7.695], [8.806, 6.666, 11.583], [2.728, 9.203, 11.006], [9.147, 3.828, 6.819], [1.614, 5.299, 5.561], [4.641, 2.911, 11.113], [8.038, 7.598, 5.358], [1.598, 0.23, 5.608], [6.657, 4.666, 8.954], [1.607, 3.85, 6.366], [4.051, 5.562, 8.877], [10.165, 6.702, 6.724], [6.602, 9.758, 5.837], [6.886, 0.884, 10.883], [1.216, 6.734, 6.284], [1.532, 1.351, 13.003], [6.063, 8.031, 14.033], [5.467, 8.703, 9.712], [2.69, 1.112, 6.44], [7.802, 4.689, 13.613], [1.554, 8.2, 10.537], [9.123, 9.63, 11.51], [4.178, 8.592, 10.708], [1.242, 10.309, 13.238], [8.066, 5.465, 8.875], [5.149, 4.461, 10.96], [8.12, 0.391, 11.855], [8.619, 6.443, 6.322], [5.19, 9.317, 8.209], [2.451, 5.576, 8.632], [8.099, 9.102, 5.988], [5.331, 3.154, 22.351], [3.862, 6.655, 23.738], [2.566, 1.408, 24.113], [6.472, 5.152, 20.553], [5.008, 8.404, 24.164], [7.746, 1.772, 17.089], [5.729, 2.017, 15.056], [7.861, 3.156, 22.161], [1.414, 4.865, 20.557], [6.448, 4.904, 22.642], [1.197, 1.408, 22.638], [6.817, -0.451, 18.469], [0.467, 6.19, 16.095], [1.27, 8.165, 20.412], [1.198, 8.406, 22.636], [2.354, 5.442, 16.848], [10.259, 1.404, 24.165], [6.0, 1.478, 18.618], [9.145, 8.464, 19.897], [2.567, 8.409, 24.111], [2.565, 4.911, 24.112], [3.861, -0.346, 23.741], [8.01, 6.44, 20.058], [4.536, 2.776, 19.174], [2.59, 3.362, 19.932], [8.99, 1.255, 20.06], [10.202, 2.067, 15.585], [4.838, 0.783, 17.075], [9.022, 6.052, 16.301], [2.611, 6.656, 22.154], [1.908, 3.637, 17.962], [5.006, 4.904, 24.164], [6.65, 8.308, 20.43], [7.816, 4.907, 24.118], [1.117, 2.071, 20.347], [7.971, -0.4, 20.15], [0.081, 3.157, 22.352], [6.596, 6.444, 18.39], [0.082, 6.657, 22.351], [10.26, 8.406, 24.164], [9.112, 6.656, 23.744], [1.012, 9.864, 14.789], [1.908, 4.059, 15.377], [5.448, 4.711, 18.879], [1.739, 6.614, 18.382], [0.171, 7.899, 18.74], [3.86, 3.154, 23.742], [7.862, -0.344, 22.159], [4.056, 7.959, 19.216], [7.818, 1.408, 24.119], [7.863, 6.655, 22.16], [1.413, 2.399, 16.378], [3.813, 5.113, 19.863], [6.449, 1.406, 22.644], [6.39, 1.069, 20.483], [9.288, 6.536, 18.265], [9.127, 4.885, 20.372], [2.611, -0.343, 22.155], [5.333, -0.344, 22.352], [9.114, -0.345, 23.742], [0.083, -0.344, 22.348], [1.197, 4.908, 22.638], [2.745, 6.8, 20.119], [5.008, 1.405, 24.168], [6.449, 8.406, 22.641], [9.775, 3.02, 20.359], [5.335, 6.655, 22.35], [9.111, 3.156, 23.745], [7.817, 8.409, 24.116], [5.8, 8.278, 18.503], [2.609, 3.156, 22.157], [10.259, 4.906, 24.166], [7.981, 7.612, 15.688], [9.617, 3.133, 18.247], [5.733, 8.431, 16.408], [3.88, 8.148, 14.38], [0.274, 9.05, 17.08], [1.79, 0.458, 16.911], [8.174, 1.517, 14.809], [3.365, 2.089, 15.522], [2.358, 6.678, 12.552], [0.943, 5.495, 13.958], [7.09, 3.336, 18.676], [7.385, -0.576, 15.062], [2.599, 8.642, 16.216], [8.243, 3.12, 17.621], [8.124, 4.238, 16.602], [1.47, 9.62, 16.295], [5.72, 1.769, 11.592], [6.808, 8.539, 15.264], [8.041, 3.128, 13.396], [4.374, 4.819, 17.104], [4.583, 1.108, 15.59], [4.309, -0.118, 14.759], [3.253, 6.169, 15.169], [4.532, 4.161, 14.95]]}, "run_times": ["melt and quench of 2 cells with the learned potential PET-MAD, 64 runs (168 atoms): 2,026 to 5,715 s each on 4 vCPUs (AMD EPYC, Intel Xeon).", "r²SCAN relaxation in VASP, 127 runs (168 atoms): 1,042 to 12,945 s each on 16 vCPUs (AMD EPYC, Intel Xeon).", "HSE06 single point in VASP, 4 runs (168 atoms): 2,112 to 3,821 s each on 16 vCPUs (AMD EPYC)."]}